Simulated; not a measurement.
{"formula": "WMn2P12", "space_group": "C2/c", "property": "band gap", "method": {"name": "HSE06, without phonons or spin–orbit coupling, but for the values that name the coupling", "program": "dft", "known_error": "In our tests on eight compounds of Cr, Fe, Co or Ni without moments, HSE06's gap was always wider than the measured one, by 0.5 to 2.3 eV, about as much as it lay above plain r²SCAN's."}, "notes": ["HSE06's band edges were sought on its k-mesh, at points where the ground state's bands lie at or near their edges, and where its own levels pointed to a narrower gap. So a place that symmetry doesn't fix is usually taken from those bands, and is only rough.", "The change that spin–orbit coupling makes to the gap is from HSE06 made self-consistent with it.", "Coordinates of k are in the reciprocal axes of the conventional cell."], "values": {"band_gap_eV": 0.54, "gap_type": "indirect", "valence_top_at": "Γ", "conduction_bottom_at": "zone-boundary point k = (0.5, 0.5, −0.5)", "least_direct_gap_eV": 0.98, "least_direct_gap_at": "near k = (0.65, 0.42, 0.28)", "band_gap_with_spin_orbit_eV": 0.52, "least_direct_gap_with_spin_orbit_eV": 0.97}, "structure": {"cell": {"a": 15.976, "b": 5.715, "c": 10.56, "beta": 115.95}, "sites": [["W", "4e", 0, 0.1957, 0.25], ["Mn", "8f", 0.1805, 0.3091, 0.0457], ["P", "8f", 0.0332, 0.4557, 0.9261], ["P", "8f", 0.0617, 0.1403, 0.6669], ["P", "8f", 0.1162, 0.0525, 0.5037], ["P", "8f", 0.1528, 0.3248, 0.241], ["P", "8f", 0.1783, 0.3239, 0.8366], ["P", "8f", 0.2271, 0.3233, 0.5752]], "relaxed_in": "r²SCAN", "starting_structure": "a calculated one from the Materials Project"}, "ground_state": {"method": "r²SCAN", "program": "dft", "energy_above_hull_meV_per_atom": 5, "band_gap_eV": 0.12, "band_gap_with_spin_orbit_eV": 0.1, "magnetic_order": "none"}, "run_times": {"this_property": ["HSE06 single point with band energies, 5 runs (30 atoms): from 22 s (12 k-points, bands at 2 k-points) to 1.9 min (36 k-points, bands at 15 k-points) on 16 vCPUs (AMD EPYC), summing to 5.7 min.", "HSE06+SOC single point with band energies (30 atoms, 12 k-points, bands at 2 k-points): 2.0 min on 32 vCPUs (AMD EPYC).", "Together these used 2.6 vCPU-hours."]}}